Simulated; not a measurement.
{"formula": "YNbO4", "space_group": "I4_1/a", "property": "infrared spectrum", "method": {"name": "r²SCAN, from the harmonic vibrations at Γ and the Born charges", "program": "dft", "known_error": "In our tests of r²SCAN on 200 measured infrared and Raman lines of 41 crystals, half of the frequencies were within 1.6% and nine in ten within 7%, soft ones worst, but no intensity was compared with a measurement."}, "notes": ["By symmetry, the optical modes are 3Ag + 5Bg + 5Eg, seen in Raman spectra alone; 4Au + 4Eu, seen in infrared spectra alone; and 3Bu, seen in neither.", "The lines are at their harmonic, transverse frequencies. Stability away from Γ wasn't calculated. Only some are described one by one, mostly the strongest. Intensities are areas, averaged over directions and for a mole of the formula as it's written. A relative one has the largest as 100, and is null where symmetry forbids the line. Brackets give the direction of the field that is absorbed. Only the main shares of the kinetic energy are given. A line with no motion named may still stretch bonds.", "The remaining notes are on the crystal's structure and ground state.", "A measured crystal that otherwise matches it is reported with a distortion to a lower symmetry, which the calculated one lacks.", "In a wide-gap oxide of Ti, V, Nb, Ta, Mo or W, the gap in r²SCAN is typically 0 to 15% below the measured edge of absorption, by our tests."], "values": {"infrared_active_lines": 8, "strongest_line_cm-1": 642, "its_intensity_km_per_mol": 2949, "total_intensity_km_per_mol": 6484, "highest_polar_longitudinal_frequency_cm-1": 831, "lines": [{"frequency_cm-1": 110, "symmetry": "Bg", "relative_intensity": null, "raman_active": true, "kinetic_energy": "Nb 65%, O 26%", "motion": "shifts NbO₄ groups"}, {"frequency_cm-1": 135, "symmetry": "Eu (⊥ c)", "relative_intensity": 14, "raman_active": false, "kinetic_energy": "O 88%", "motion": "bends NbO₄ groups"}, {"frequency_cm-1": 219, "symmetry": "Eu (⊥ c)", "relative_intensity": 21, "raman_active": false, "kinetic_energy": "Y 61%, Nb 24%, O 15%"}, {"frequency_cm-1": 223, "symmetry": "Au (∥ c)", "relative_intensity": 16, "raman_active": false, "kinetic_energy": "O 60%, Y 38%"}, {"frequency_cm-1": 349, "symmetry": "Eu (⊥ c)", "relative_intensity": 21, "raman_active": false, "kinetic_energy": "O 94%", "motion": "turns NbO₄ groups"}, {"frequency_cm-1": 460, "symmetry": "Au (∥ c)", "relative_intensity": 15, "raman_active": false, "kinetic_energy": "O 92%", "motion": "bends NbO₄ groups"}, {"frequency_cm-1": 639, "symmetry": "Au (∥ c)", "relative_intensity": 33, "raman_active": false, "kinetic_energy": "O 88%", "motion": "stretches Nb–O antisymmetrically"}, {"frequency_cm-1": 642, "symmetry": "Eu (⊥ c)", "relative_intensity": 100, "raman_active": false, "kinetic_energy": "O 77%, Nb 22%", "motion": "stretches Nb–O antisymmetrically"}, {"frequency_cm-1": 801, "symmetry": "Ag", "relative_intensity": null, "raman_active": true, "kinetic_energy": "O 100%", "motion": "stretches Nb–O symmetrically"}], "all_absorbing_lines_cm-1": [135, 150, 219, 223, 349, 460, 639, 642], "their_relative_intensities": [14, 1, 21, 16, 21, 15, 33, 100]}, "structure": {"origin_choice": 2, "cell": {"a": 5.198, "c": 10.983}, "sites": [["Y", "4a", 0, 0.25, 0.125], ["Nb", "4b", 0, 0.25, 0.625], ["O", "16f", 0.1774, 0, 0.2853]], "relaxed_in": "r²SCAN", "starting_structure": "a calculated one from the Materials Project"}, "ground_state": {"method": "r²SCAN", "program": "dft", "energy_above_hull_meV_per_atom": 0, "magnetic_order": "none"}, "notes_on_the_results": {"notes": ["The Born charges, as means over directions and each element's atoms, are 4.28 for Y, 5.31 for Nb and −2.40 for O."]}, "run_times": {"this_property": ["r²SCAN DFPT Γ-point phonons, permittivity and Born charges with their ground state (12 atoms, 75 k-points): 1.8 min on 16 vCPUs (Intel Xeon)."]}}